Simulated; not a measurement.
{"formula": "Nd3CuGeS7", "space_group": "P6_3", "property": "refractive index and optical absorption", "method": {"name": "r²SCAN by independent particles, moved to HSE06's gap, without excitons, local fields, phonons or spin–orbit coupling", "program": "our DFT code"}, "notes": ["The 4f electrons of Nd are held in the core, so every transition from or to them is missing, and the real crystal can absorb light below these onsets.", "The onsets share the error of HSE06's gap. In our tests on 80 compounds of Cu or Ag, HSE06 missed the measured gap by 0.35 eV on average, and was usually too narrow.", "Coordinates of k are in the reciprocal axes of the conventional cell.", "The remaining notes are on the crystal's structure and ground state.", "Nd is calculated as trivalent, with its 4f electrons held in the core, so their moment and levels are left out. Its PAW file is pslibrary's, regenerated with an added f projector that was set by agreement with VASP.", "r²SCAN puts Cu's and Ag's filled d levels too high, so such a compound's gap is typically 0.6 to 1.1 eV too narrow, and can close."], "structure": {"cell": {"a": 10.191, "c": 5.857}, "sites": [["Nd", "6c", 0.1276, 0.3567, 0], ["Cu", "2a", 0, 0, 0.4686], ["Ge", "2b", "1/3", "2/3", 0.5832], ["S", "2b", "1/3", "2/3", 0.2106], ["S", "6c", 0.0905, 0.2514, 0.4795], ["S", "6c", 0.1051, 0.5838, 0.7354]], "relaxed_in": "r²SCAN", "starting_structure": "a calculated one from the Materials Project"}, "values": {"refractive_index_at_long_wavelengths": 2.59, "electronic_permittivity": 6.69, "refractive_index_at_589_nm": 2.75, "refractive_index_at_589_nm_by_polarisation": {"across c": 2.79, "along c": 2.68}, "birefringence_at_long_wavelengths": 0.079, "birefringence_at_589_nm": 0.109, "abbe_number": 12, "onset_of_direct_absorption_at_1_per_μm_eV": 3.04, "onset_above_band_gap_eV": 0.45, "onset_of_direct_absorption_at_10_per_μm_eV": 3.41, "direct_absorption_at_589_nm_per_μm": 0, "efficiency_of_an_ideal_solar_cell_0.5_μm_thick_by_direct_absorption_percent": 4.0}, "ground_state": {"method": "r²SCAN", "program": "our DFT code", "energy_above_hull_meV_per_atom": 0, "magnetic_order_without_4f_moments": "none"}, "notes_on_the_results": {"notes": ["Every transition is moved up by 0.68 eV, which makes the least direct gap 2.81 eV, as in HSE06. The band gap in HSE06 is 2.59 eV, and without phonons nothing is absorbed between the two.", "The transition across r²SCAN's least direct gap, at a point near k = (0.37, 0.21, 0), is weak: its Kane energy 2|p|²/m is 0.01 eV, as a mean over polarisations (0.01 across c and 0.00 along c). The first transition at that point whose mean Kane energy is 1 eV or more lies 1.39 eV higher.", "Some polarisation reaches 1 per μm at 3.02 eV, and at 3.21 eV all of them do, a spread of 0.18 eV. By axis, it is first reached at 3.02 eV across c and 3.21 eV along c.", "Up to 10 eV, the mean ε₂, smoothed, has peaks of 3.8 at 3.6 eV and 10 at 7.0 eV.", "Sunlight (AM1.5G) offers 5.2 mA/cm² above the band gap of 2.59 eV, of which a film 500 nm thick on a mirror, with no reflection at its front, absorbs 1.9 by direct transitions. With only the radiative loss of a perfect absorber with that gap, a film's efficiency would be 4.0%."], "on_the_method": {"known_error": "We have no test with 4f electrons held in the core, and in our tests on 54 other crystals with direct gaps over 1.2 eV, it missed the refractive index measured below the gap by 3% on average."}}, "run_times": {"this_property": ["Our DFT code, HSE06 single point with band energies (24 atoms, 36 k-points, bands at 5 k-points): 8.1 min on 16 vCPUs (AMD EPYC).", "Our DFT code, r²SCAN single point with independent-particle optics, 2 runs (24 atoms, 45 k-points): 54 s (1 k-point for the optics, 70 empty bands) and 30 min (129 empty bands) on 4 vCPUs (AMD EPYC).", "Together these used 4.2 vCPU-hours."]}}